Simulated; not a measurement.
{"formula": "ThGeO4", "space_group": "I4_1/amd", "property": "electronic permittivity and Born charges", "method": {"name": "HSE06 perturbation theory, with the ions held, on the structure from r²SCAN", "program": "dft", "known_error": "In our tests of HSE06 on 19 crystals without moments, the electronic permittivity was typically 2% from the measured one, and at worst 35% too low."}, "notes": ["The indices and the reflectance, at normal incidence, hold well below the gap and above the vibrations, and the polarisability is by Clausius and Mossotti's relation. A single permittivity is a mean over directions, and the single index and the reflectance follow from the mean electronic permittivity. The principal indices are listed lowest first, and the birefringence is their spread.", "Tensors have x along a and y in the plane of a and b, and a Born tensor is that of the atom at its site's listed position, with a row for each direction of the field.", "The structure's stability wasn't tested in HSE06.", "The values leave out spin–orbit coupling.", "The remaining notes are on the crystal's structure and ground state.", "The gap in r²SCAN is typically 20 to 30% too narrow, by our tests."], "structure": {"origin_choice": 2, "cell": {"a": 7.258, "c": 6.556}, "sites": [["Th", "4a", 0, 0.75, 0.125], ["Ge", "4b", 0, 0.25, 0.375], ["O", "16h", 0, 0.0682, 0.1981]], "relaxed_in": "r²SCAN", "starting_structure": "a measured one from the Crystallography Open Database"}, "values": {"electronic_permittivity": 3.55, "refractive_index": 1.88, "principal_refractive_indices": [1.857, 1.857, 1.933], "birefringence": 0.076, "reflectance_below_the_gap": 0.094, "electronic_polarisability_Å3_per_formula_unit": 9.46, "electronic_permittivity_tensor": [[3.45, 0, 0], [0, 3.45, 0], [0, 0, 3.74]], "born_charges_e": [{"site": "Th", "mean": 5.55, "tensor": [[5.63, 0, 0], [0, 5.63, 0], [0, 0, 5.4]]}, {"site": "Ge", "mean": 3.54, "tensor": [[3.2, 0, 0], [0, 3.2, 0], [0, 0, 4.23]]}, {"site": "O", "mean": -2.27, "tensor": [[-1.11, 0, 0], [0, -3.3, -0.37], [0, -0.31, -2.41]]}]}, "measured": ["The measured refractive index is 1.954, for visible light polarised along c, by polarising microscopy, on a single crystal (Harris and Finch, American Mineralogist, 1972).", "An index that is measured with visible or near-infrared light lies above its long-wavelength limit, and the more so the nearer the light is to the gap."], "ground_state": {"method": "r²SCAN", "program": "dft", "energy_above_hull_meV_per_atom": 0, "magnetic_order": "none"}, "run_times": {"this_property": ["HSE06 single point (12 atoms, 3×3×3 k-mesh): 10 s on 16 vCPUs (Intel Xeon).", "HSE06 DFPT permittivity and Born charges with their ground state (12 atoms, 3×3×3 k-mesh, further k-points of its own for the field's response): 40 s on 16 vCPUs (Intel Xeon).", "Together these used 13 vCPU-minutes."]}}